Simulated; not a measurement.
{"conductor": "RuAl (CsCl type)", "fault": "a fault with a vector of about [0.45 -0.41 0.5], which began as the Al-rich antiphase boundary on (2 1 0), with the vector 1/2[1 -1 1]", "series": ["Planar faults in RuAl (CsCl type)", "The Al-rich antiphase boundary on (2 1 0), with the vector 1/2[1 -1 1], in CsCl type conductors"], "method_of_the_energies": "Plane-wave PAW DFT in our DFT code, at 0 K, without vibrations or spin–orbit coupling. The periodic cell has 54 atoms, and two faults about 18 Å apart, which an inversion makes alike. r²SCAN relaxed its atoms (to 0.015 eV/Å, on a coarser mesh, and without the program's test for saddles) and its third vector. The energies are single points on a mesh of 608 k-points in the whole zone, in 2 layers along the normal, with a Gaussian smearing of 0.15 eV extrapolated to none, and with the search for lower electronic states on. Those in PBEsol and RPBE are on r²SCAN's structures, scaled evenly to each method's own bulk volume. The plane waves fade out smoothly around 450 eV in r²SCAN, 450 eV in PBEsol and 450 eV in RPBE. The fault's energy is the excess over the perfect crystal, on the same k-points in the plane, so that much of their error cancels. This fault is off the crystal's composition, so its energy depends on the chemical potential of Al. It's given at that of elemental Al, the highest possible, at which the compound needn't be stable. It rises by 0.80 J/m² for each eV by which that potential is lower. Its negative value means that the compound isn't stable beside elemental Al.", "method_of_the_resistance": "Landauer transmission at zero bias between two semi-infinite perfect crystals, from plane-wave PAW DFT in our DFT code, in r²SCAN, PBEsol and LAK (the meta-GGA of Lebeda, Aschebrock and Kümmel), all on one structure. The junction's potential comes from a slab of 72 atoms, with about 15 Å or more of each crystal, k-points that span 38 Å or more, a Gaussian smearing of 0.1 eV and no search for lower electronic states. The program then solved that slab again with Fermi–Dirac occupations at 300 K, on k-points that it chose for an error of 2% in the resistance (272 inequivalent ones in r²SCAN, where the table of runs counts the first run's). Each crystal's potential comes from a bulk run of its own. The plane waves fade out smoothly around 450 eV in r²SCAN, 360 eV in PBEsol and 570 eV in LAK. The conductance per area, G, is averaged over the electrons' energies at 300 K, with the atoms at rest, and is summed over 441 inequivalent k-points in r²SCAN, which the program refined. With G₁ and G₂ the perfect crystals' ballistic conductances, the specific resistance is 1/G − (1/G₁ + 1/G₂)/2, a formula that takes the arriving electrons' directions to be randomised. 1 fΩ m² is 10⁻¹⁵ Ω m². The junction is one fault of the periodic cell, cut midway to the next on each side, and not relaxed again.", "structure_found_by": "The crystal above a plane was moved by the vector, which has a part along the normal, so that atomic layers are missing or doubled there. The plane's place was chosen to leave it Al-rich. r²SCAN relaxed that from a shaken start, in its smallest repeat. So it's the sharp fault, with no search for a wider or rebuilt one.", "tests": "For four faults in Cu, Ru and NiAl, a cell about 1.5 times as long, on finer meshes, changed the energy by under 1% and the resistance by under 3%. On 15 ordered grain boundaries in 11 conductors, 25 Å of each crystal in the slab changed the resistance by at most 0.5%. As a second code, SIESTA with TBtrans repeated 21 of our smaller general boundaries and faults in PBEsol, on the same structures and by the same formula. Of those, 9 had guests, and all were drawn at random. Our DFT code's whole resistance differed from SIESTA's by a median 0.9%, and by at most 19%.", "lab_check": "We found no usable measurement of the resistance of a boundary or fault in such a compound. On elemental metals' clean boundaries this method missed its lab check, as in earlier studies, since real polycrystals resisted up to several times as much. These energies haven't been compared with measurements.", "geometry": {"r²SCAN_lattice_constants_A": [2.983, 2.983, 2.983], "further_slide_as_it_relaxed_A": 0.3, "Al_atoms_beyond_the_formula's_per_nm2": 5.0}, "doubts": ["Some of these results are doubtful; see the notes after them."], "energy_at_the_chemical_potential_of_elemental_Al_J_m2": {"r²SCAN": -0.3, "PBEsol": -0.199, "RPBE": -0.196}, "resistance": {"r²SCAN": {"specific_resistance_fOhm_m2": 1.98, "conductance_per_fOhm_m2": 0.3662, "perfect_crystal's_ballistic_conductance_per_fOhm_m2": 1.33, "percent_of_channels_reflected": 72.5, "program's_estimate_of_the_k_sum's_error_in_the_conductance_percent": 1.6}, "PBEsol": {"specific_resistance_fOhm_m2": 1.92, "conductance_per_fOhm_m2": 0.3745, "perfect_crystal's_ballistic_conductance_per_fOhm_m2": 1.34, "percent_of_channels_reflected": 72.0, "program's_estimate_of_the_k_sum's_error_in_the_conductance_percent": 1.7}, "LAK": {"specific_resistance_fOhm_m2": 2.08, "conductance_per_fOhm_m2": 0.3527, "perfect_crystal's_ballistic_conductance_per_fOhm_m2": 1.32, "percent_of_channels_reflected": 73.4, "program's_estimate_of_the_k_sum's_error_in_the_conductance_percent": 1.5}}, "its_range_across_methods_as_percent_of_their_mean": 7.9, "resistivity_that_one_such_fault_across_a_line_every_10_nm_would_add_uOhm_cm": {"r²SCAN": 19.8, "PBEsol": 19.2, "LAK": 20.8}, "copper_by_the_same_methods": {"of": "the mean of six asymmetric high-angle grain boundaries", "specific_resistance_fOhm_m2": {"r²SCAN": 0.185, "PBEsol": 0.184, "LAK": 0.19}, "this_one's_over_that": {"r²SCAN": 11, "PBEsol": 10, "LAK": 11}}, "the_fault": {"about": "In r²SCAN, against the perfect crystal with as many atoms, so that the excess volume and the changes in pairs include the change of composition. An atom is disturbed if its dozen or so nearest neighbours lie, as a root mean square, over 0.26 Å from their places on either side, where one of the wrong element counts as missing.", "repeat's_area_A2": 19.9, "excess_volume_A3_per_A2": 0.09, "disturbed_atoms_per_nm2": 40.2, "thickness_of_their_layer_A": 4.4, "change_in_pairs_within_2.78_A_per_nm2": {"Al–Al": 10.1, "Al–Ru": -40.2, "Ru–Ru": 10.1}, "shortest_distances_A": {"Al–Al": {"here": 2.7, "in_the_bulk": 2.98}, "Al–Ru": {"here": 2.5, "in_the_bulk": 2.58}, "Ru–Ru": {"here": 2.61, "in_the_bulk": 2.98}}, "roomiest_hole's_distance_to_its_atoms_A": {"here": 1.77, "in_the_bulk": 1.67}}, "structure": {"repeat_in_the_plane_A": [[2.983, 0.0, 0.0], [0.0, 6.6703, 0.0]], "lower_crystal": {"fills_the_heights_below_A": -0.334, "vectors_A": [[-2.983, 0.0, 0.0], [0.0, -6.6703, 0.0], [0.0, 2.6681, 1.3341]], "atoms_A": [["Ru", 0.0, 0.0, 0.0], ["Al", -1.492, 0.667, 2.001]]}, "atoms_between_A": [["Ru", 0.0, 0.0, 0.0], ["Al", 1.491, 4.676, 0.683], ["Ru", 0.0, 2.664, 1.317], ["Al", 1.491, 0.666, 2.005], ["Ru", 0.0, 5.341, 2.685], ["Al", 1.491, 3.319, 3.31], ["Ru", 0.0, 1.321, 4.007], ["Al", 1.491, 6.022, 4.712], ["Ru", -0.001, 3.988, 5.292], ["Al", 1.491, 1.995, 5.985], ["Ru", -0.001, 0.013, 6.824], ["Al", 1.491, 4.681, 7.176], ["Ru", -0.001, 2.806, 8.036], ["Al", 1.491, 0.884, 8.673], ["Al", -0.001, 5.427, 9.424], ["Ru", 1.491, 3.505, 10.062], ["Al", -0.001, 1.63, 10.921], ["Ru", 1.49, 6.297, 11.273], ["Al", -0.001, 4.316, 12.112], ["Ru", 1.49, 2.322, 12.805], ["Al", -0.001, 0.289, 13.385], ["Ru", 1.49, 4.989, 14.09], ["Al", -0.001, 2.991, 14.788], ["Ru", 1.49, 0.97, 15.413], ["Al", -0.002, 5.645, 16.093], ["Ru", 1.49, 3.647, 16.78], ["Al", -0.002, 1.635, 17.414], ["Ru", 1.49, 6.311, 18.097]], "upper_crystal": {"fills_the_heights_above_A": 18.431, "vectors_A": [[-2.983, 0.0, 0.0], [0.0, -6.6703, 0.0], [0.0, 2.6681, 1.3341]], "atoms_A": [["Ru", 1.49, -0.36, 18.097], ["Al", -0.002, 0.307, 20.098]]}}, "notes_on_the_results": {"doubts": ["Its two sides slid by a further 0.3 Å, so its vector is now about [0.45 -0.41 0.5] in the conventional cell's three vectors, and its values aren't those of the ideal antiphase boundary."]}, "run_times": ["r²SCAN relaxation of the bulk, in our DFT code, 2 runs (1 to 2 atoms): 5 to 8 s each on 16 vCPUs (AMD EPYC).", "r²SCAN relaxation of the faulted cell, in our DFT code (54 atoms): 9 s on one H200.", "r²SCAN single points of the grains' perfect crystals, in our DFT code, 2 runs (2 atoms): 9 to 16 s each on one H200.", "r²SCAN single point of the bicrystal, in our DFT code (54 atoms): 33 s on one H200.", "PBEsol relaxation of the bulk, in our DFT code, 2 runs (1 to 2 atoms): 5 to 6 s each on 16 vCPUs (AMD EPYC).", "PBEsol single point of the bicrystal, in our DFT code (54 atoms): 30 s on one H200.", "PBEsol single points of the grains' perfect crystals, in our DFT code (2 atoms): 17 s on one H200.", "RPBE relaxation of the bulk, in our DFT code, 2 runs (1 to 2 atoms): 6 s each on 16 vCPUs (AMD EPYC).", "RPBE single point of the bicrystal, in our DFT code (54 atoms): 22 s on one H200.", "RPBE single points of the grains' perfect crystals, in our DFT code (2 atoms): 15 s on one H200.", "r²SCAN single point of elemental Al, in our DFT code (1 atoms): 7 s on one H200.", "PBEsol single point of elemental Al, in our DFT code (1 atoms): 6 s on 16 vCPUs (AMD EPYC).", "RPBE single point of elemental Al, in our DFT code (1 atoms): 6 s on 16 vCPUs (AMD EPYC).", "r²SCAN transmission in our DFT code (72 atoms): 81 s on one H200.", "PBEsol transmission in our DFT code (72 atoms): 66 s on one H200.", "LAK transmission in our DFT code (72 atoms): 110 s on one H200."]}